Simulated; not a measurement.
{"formula": "InAl3As4", "space_group": "P-43m", "property": "a dopant's or impurity's charge states, levels and formation energy", "of": {"defect": "Sr on In's site"}, "series": ["Guests on In's site in InAl3As4 (P-43m)", "Sr on In's site in different crystals"], "results": {"r²SCAN": {"method": {"name": "r²SCAN supercell at one k-point, searched from several starting structures in PBEsol, corrected for its size, and set against HSE06's band edges, with the energies of the states that are stable or nearly so from a larger supercell of 96 atoms", "program": "VASP 6.6.1 for the supercells and the alignment of the band edges, and our DFT code for the host's permittivities, gap in HSE06 and competing phases, with our own scripts for the search, the relaxations and the size correction", "known_error": "As it's run here, 23 levels of single acceptors were 0.20 eV from measured ones on average, or 48% of their mean depth, and mostly too deep. It gave no value for 1 more, which may be the harder ones. The tests of the method as it's run here weren't blind: the calculation, and our rules for which values count, were refined after results on those cases had been seen, though nothing was fitted to them. With earlier builds and no larger supercell, a blind test missed our pass mark on 15 acceptors, whose depths were 0.20 eV from measured ones on average (75% of the mean depth), and mostly too large. Localised holes have come out as much as 0.8 eV too deep, which for Zn in Ga₂O₃ was 108% of the measured depth. Formation energies were checked only for 8 interstitial 3d metals in Si, and were 0.43 eV (16%) from measured ones on average, and mostly too low.", "formation_energies": "They are VASP's, all shifted by under 0.01 eV, which is our DFT code's difference from it on single points at a charge of −1, each with its own elements. That is because VASP's PAW files here are lighter."}, "values": {"host_band_gap_in_HSE06_eV": 2.15, "stable_charges": [0, -1], "further_charges_may_be_stable": true, "transition_levels": [{"charges": "0/-1", "rests_on": "the carrier's orbital in the distorted cell without it, which avoids self-interaction", "above_valence_band_eV": 0.63, "below_conduction_band_eV": 1.52, "kind": "hole localised at the defect"}], "formation_energy_with_fermi_level_at_valence_band_top_eV": {"0": 2.85, "-1": 3.48}, "formation_energy_with_fermi_level_in_mid_gap_eV": 2.41, "growth_for_these_energies": {"favours_the_defect": "most", "chemical_potentials_from_elements_at_0_K_eV": {"Sr": -2.57, "In": -0.67}, "in_equilibrium_with": ["the phases into which the crystal would decompose, in its place", "solid InAs from the Materials Project", "solid SrAs₃ from the Materials Project", "solid Sr₃In₂As₄ (structure by analogy)"]}, "unpaired_electrons": {"0": 1, "-1": 0}}, "bader_charges": {"method": "Bader's partition of r²SCAN's density in our DFT code, on VASP's structures and spins, in units of e. They are usually much smaller than formal charges.", "by_the_cell's_charge": {"+1": {"guest": 1.42, "atom_that_it_replaces": 0.83, "nearest_neighbours": [{"element": "As", "count": 4, "mean_charge": -1.85, "in_the_perfect_crystal": -1.78}]}, "−1": {"guest": 1.4, "atom_that_it_replaces": 0.83, "nearest_neighbours": [{"element": "As", "count": 4, "mean_charge": -2.08, "in_the_perfect_crystal": -1.78}]}}}, "second_code": {"method": "Our DFT code repeated the stable states in r²SCAN as single points on VASP's structures and spins, with its own PAW files and its own energies of the elements. It then searched each for a lower electronic state, with the spin free and the atoms held. The structures, the band edges, any change in a larger supercell and any hydrogen-like estimate are taken from the first calculation, so those aren't checked. For a localised carrier only the closed shell at its structure was repeated, since its energy is taken from that.", "levels_above_valence_band": {"(0/−1)": {"VASP_eV": 0.63, "dft_eV": 0.63, "difference_as_percent_of_the_gap": -0.1}}, "formation_energy_from_the_elements_in_mid_gap": {"VASP_eV": 0.51, "dft_eV": 0.51, "difference_as_percent": -0.4}, "search_by_charge": {"+1": "It found no state more than 0.05 eV lower.", "−1": "It found no state more than 0.05 eV lower."}}}, "HSE06": {"method": {"name": "HSE06 supercell at one k-point, with the atoms relaxed from where r²SCAN left them after a search in PBEsol, and also from where the other hybrid did, and corrected for its size, with r²SCAN's changes of energy in a larger supercell of 96 atoms", "program": "Our DFT code, after the semilocal runs in VASP 6.6.1, with our own scripts for the search, the relaxations and the size correction", "known_error": "As it's run here, 22 levels of single acceptors were 0.12 eV from measured ones on average, or 29% of their mean depth. It gave no value for 2 more, which may be the harder ones. The tests of the method as it's run here weren't blind: the calculation, and our rules for which values count, were refined after results on those cases had been seen, though nothing was fitted to them. It usually binds a localised hole less deeply than the study in r²SCAN does."}, "values": {"host_band_gap_eV": 2.15, "stable_charges": [1, 0, -1], "transition_levels": [{"charges": "+1/0", "above_valence_band_eV": 0.12, "below_conduction_band_eV": 2.03}, {"charges": "0/-1", "above_valence_band_eV": 0.49, "below_conduction_band_eV": 1.66}], "capture_of_a_carrier": {"charge_before": 0, "captures": "electron", "zero_phonon_line_eV": 1.66, "relaxation_energy_eV": 0.22, "mean_phonon_energy_meV": 27, "huang_rhys_factor": null, "classical_barrier_to_nonradiative_capture_eV": 2.43, "emission_peak_if_radiative_eV": 1.45, "emission_width_at_300_K_eV": 0.26}}}, "DD-RSH-CAM": {"method": {"name": "DD-RSH-CAM supercell at one k-point, with the atoms relaxed from where r²SCAN left them after a search in PBEsol, and also from where the other hybrid did, and corrected for its size, with r²SCAN's changes of energy in a larger supercell of 96 atoms", "program": "Our DFT code, after the semilocal runs in VASP 6.6.1, with our own scripts for the search, the relaxations and the size correction", "known_error": "As it's run here, 20 levels of single acceptors were 0.53 eV from measured ones on average, or 122% of their mean depth, and mostly too deep. We count that as a miss. It gave no value for 4 more, which may be the harder ones. The tests of the method as it's run here weren't blind: the calculation, and our rules for which values count, were refined after results on those cases had been seen, though nothing was fitted to them. Localised holes have come out over 1 eV too deep, which for Li in MgO is over 150% of the measured depth."}, "values": {"host_band_gap_eV": 2.26, "stable_charges": [1, 0, -1], "transition_levels": [{"charges": "+1/0", "above_valence_band_eV": 0.18, "below_conduction_band_eV": 2.08}, {"charges": "0/-1", "above_valence_band_eV": 0.59, "below_conduction_band_eV": 1.67}]}}}, "formation_energy_from_the_elements_in_mid_gap": {"about": "The guest comes from its element at 0 K, and any atom that it replaces returns to its own, so no compound limits their chemical potentials. The Fermi level is in the middle of HSE06's gap, and each method has its own lowest charge there. The elements have r²SCAN's structures and magnetic orders in each method, but for weak moments and moves worth under 0.05 eV, and any change that r²SCAN found in a larger supercell is added in each. Unless it's noted otherwise, the r²SCAN and rev-vdW-DF2 values are VASP's, shifted by our DFT code's difference from it on single points in r²SCAN. The HSE06 value comes from the same code and supercells as its levels, with no dispersion forces. The rev-vdW-DF2 value comes from single points in VASP on r²SCAN's structures and spins, at each charge within 0.5 eV of the lowest in r²SCAN. HSE06's and rev-vdW-DF2's formation energies haven't been checked against measurements.", "r²SCAN": {"program": "VASP, shifted towards our DFT code", "charge": -1, "energy_eV": 0.51}, "HSE06": {"program": "our DFT code", "charge": -1, "energy_eV": 0.58, "by_charge_with_fermi_level_at_valence_band_top_eV": {"+1": 1.05, "0": 1.17, "−1": 1.66}}, "rev-vdW-DF2": {"program": "VASP, shifted towards our DFT code", "charge": -1, "energy_eV": 0.47}, "agreement": {"on_the_sign": "they agree", "spread_eV": 0.11, "spread_as_percent_of_the_mean_size": 21}}, "explaining_quantities": {"about": "These are for the first supercell, and the charges that came out stable, except those whose energy is only an estimate. Each functional relaxes from the last one's structure, and stops once it's predicted to gain under 8 meV more (16 in r²SCAN, after its first step), so distances may be a few hundredths of an Å off its own minimum, or still the last one's. One k-point can split bonds that should be equal, by as much as 6% for a soft centre in a narrow gap, and so a splitting of that size doesn't show a real distortion. A guest's move off its site may be false too. Orbitals are Kohn–Sham ones at the supercell's one k-point, which misses the band edges, and count from that functional's own valence-band top with no correction for the cell's charge, so they aren't transition levels. The nearest atoms needn't all be bonded.", "host_band_edges_on_r²SCAN's_structure_with_the_mean_potentials_aligned": {"r²SCAN": {"valence_band_top_eV": 0.0, "conduction_band_bottom_eV": 1.87}, "HSE06": {"valence_band_top_eV": -0.21, "conduction_band_bottom_eV": 1.94}}, "host_static_permittivity_in_r²SCAN_principal_values": [11.2, 11.2, 11.2], "r²SCAN": {"moments_and_shares": "within VASP's atomic spheres", "nearest_atoms_of_the_replaced_atom_Å": {"As": [2.61, 2.61, 2.61, 2.61]}, "by_charge": {"+1": {"is_settled": false, "nearest_atoms_Å": {"As": [2.89, 2.91, 2.92, 2.98]}, "guest_off_its_site_Å": 0.48, "largest_move_of_a_host_atom_Å": 0.45, "the_cell's_moment_μB": 2, "moment_on_the_guest_μB": 0.12, "highest_filled_orbital": {"eV": -0.21, "percent_on_the_guest": 13}, "lowest_empty_orbital": {"eV": 0.2, "percent_on_the_guest": 10}}, "0": {"nearest_atoms_Å": {"As": [2.87, 2.87, 2.88, 2.88]}, "guest_off_its_site_Å": 0.39, "largest_move_of_a_host_atom_Å": 0.65, "percent_of_the_trapped_carrier_on_the_guest": 11}, "-1": {"nearest_atoms_Å": {"As": [2.86, 2.86, 2.87, 2.87]}, "guest_off_its_site_Å": 0.05, "largest_move_of_a_host_atom_Å": 0.29, "the_cell's_moment_μB": 0, "highest_filled_orbital": {"eV": 0.11, "percent_on_the_guest": 10}, "lowest_empty_orbital": {"eV": 2.29, "percent_on_the_guest": 2}}}}, "HSE06": {"moments_and_shares": "Hirshfeld's and Voronoi's, in our DFT code", "nearest_atoms_of_the_replaced_atom_Å": {"As": [2.6, 2.6, 2.6, 2.6]}, "by_charge": {"+1": {"nearest_atoms_Å": {"As": [2.9, 2.91, 2.92, 2.94]}, "guest_off_its_site_Å": 0.48, "largest_move_of_a_host_atom_Å": 0.55, "the_cell's_moment_μB": 2, "moment_on_the_guest_μB": 0.18, "highest_filled_orbital": {"eV": -0.35, "percent_on_the_guest": 6}, "lowest_empty_orbital": {"eV": 0.51, "percent_on_the_guest": 9}}, "0": {"nearest_atoms_Å": {"As": [2.88, 2.89, 2.89, 2.89]}, "guest_off_its_site_Å": 0.41, "largest_move_of_a_host_atom_Å": 0.7, "the_cell's_moment_μB": 1, "moment_on_the_guest_μB": 0.09, "highest_filled_orbital": {"eV": -0.12, "percent_on_the_guest": 7}, "lowest_empty_orbital": {"eV": 0.7, "percent_on_the_guest": 7}}, "-1": {"nearest_atoms_Å": {"As": [2.85, 2.85, 2.86, 2.86]}, "guest_off_its_site_Å": 0.05, "largest_move_of_a_host_atom_Å": 0.28, "the_cell's_moment_μB": 0, "highest_filled_orbital": {"eV": 0.03, "percent_on_the_guest": 7}, "lowest_empty_orbital": {"eV": 2.6, "percent_on_the_guest": 1}}}}, "DD-RSH-CAM": {"moments_and_shares": "Hirshfeld's and Voronoi's, in our DFT code", "nearest_atoms_of_the_replaced_atom_Å": {"As": [2.61, 2.61, 2.61, 2.61]}, "by_charge": {"+1": {"nearest_atoms_Å": {"As": [2.88, 2.89, 2.94, 2.95]}, "guest_off_its_site_Å": 0.68, "largest_move_of_a_host_atom_Å": 0.61, "the_cell's_moment_μB": 0, "highest_filled_orbital": {"eV": -0.35, "percent_on_the_guest": 5}, "lowest_empty_orbital": {"eV": 0.74, "percent_on_the_guest": 7}}, "0": {"nearest_atoms_Å": {"As": [2.87, 2.87, 2.88, 2.88]}, "guest_off_its_site_Å": 0.42, "largest_move_of_a_host_atom_Å": 0.69, "the_cell's_moment_μB": 1, "moment_on_the_guest_μB": 0.08, "highest_filled_orbital": {"eV": -0.12, "percent_on_the_guest": 7}, "lowest_empty_orbital": {"eV": 0.85, "percent_on_the_guest": 7}}, "-1": {"nearest_atoms_Å": {"As": [2.84, 2.84, 2.85, 2.85]}, "guest_off_its_site_Å": 0.05, "largest_move_of_a_host_atom_Å": 0.27, "the_cell's_moment_μB": 0, "highest_filled_orbital": {"eV": 0.04, "percent_on_the_guest": 7}, "lowest_empty_orbital": {"eV": 2.69, "percent_on_the_guest": 2}}}}}, "structure": {"host": {"relaxed_in": "r²SCAN", "relaxed_by": "our DFT code", "cell": {"a": 5.781}, "sites": [["In", "1a", 0, 0, 0], ["Al", "3c", 0, 0.5, 0.5], ["As", "4e", 0.2605, 0.2605, 0.2605]], "starting_structure": "an ordered model of a disordered alloy, made by putting other elements into a structure from the Materials Project or the Crystallography Open Database and relaxing it with the learned potential PET-OMat"}, "defect_in_r²SCAN": {"supercell_vectors_Å": [[-5.781, -5.781, 5.781], [-5.781, 5.781, 5.781], [-5.781, 0.0, -11.561]], "the_16_nearest_atoms_from_the_guest_by_charge_Å": {"+1, not settled": [["As", 1.45, -2.05, -1.44], ["As", 1.47, 1.44, 2.05], ["As", -2.05, 1.46, -1.48], ["As", -1.7, -1.75, 1.72], ["Al", -0.26, 2.68, -2.68], ["Al", 2.69, -0.31, -2.66], ["Al", 2.7, 2.67, 0.29], ["Al", -0.3, 2.64, 3.24], ["Al", -3.22, -0.34, -2.66], ["Al", -3.24, 2.65, 0.31], ["Al", -0.31, -3.25, -2.65], ["Al", 2.67, -0.34, 3.24], ["Al", 2.66, -3.25, 0.31], ["As", 1.24, 1.21, -3.97], ["As", 1.26, 3.97, -1.23], ["As", 4.0, 1.21, -1.22]], "0": [["As", 1.81, 1.32, 1.8], ["As", -1.65, 1.64, -1.68], ["As", -1.31, -1.84, 1.79], ["As", 1.79, -1.82, -1.34], ["Al", -2.76, 2.76, 0.24], ["Al", 0.28, 2.75, -2.78], ["Al", -2.75, -0.28, -2.79], ["Al", -2.65, -0.3, 3.1], ["Al", 0.27, 2.65, 3.11], ["Al", 3.15, 2.64, 0.26], ["Al", 3.14, -0.29, -2.66], ["Al", -2.65, -3.16, 0.26], ["Al", 0.28, -3.15, -2.68], ["Al", 3.12, -0.23, 3.11], ["Al", 3.13, -3.15, 0.19], ["Al", 0.22, -3.16, 3.12]], "-1": [["As", 1.67, 1.62, 1.67], ["As", -1.67, 1.61, -1.68], ["As", -1.63, -1.72, 1.62], ["As", 1.62, -1.71, -1.64], ["Al", 0.02, 2.87, 2.91], ["Al", -2.92, 2.87, -0.05], ["Al", 2.92, 2.87, 0.02], ["Al", -2.92, -0.1, 2.88], ["Al", -0.03, 2.87, -2.93], ["Al", 2.91, -0.1, -2.9], ["Al", 2.92, -0.03, 2.92], ["Al", -2.92, -0.03, -2.94], ["Al", 2.91, -2.99, -0.05], ["Al", -0.03, -2.99, 2.91], ["Al", -2.92, -2.99, 0.02], ["Al", 0.02, -2.99, -2.94]]}}}, "notes": {"on all the methods": ["Charges from +3 to −1 were calculated, in a supercell of 48 atoms whose images lie 10.0 Å apart. There, at one mean-value k-point, away from Γ, VASP relaxed 45 defect structures with PBEsol, and then, with r²SCAN, the best at each charge that the defect held. A relaxation stops, often at its first step in the second functional, once it is predicted to gain under 4 meV more in the first or 8 meV in the second (16 after its first step), and that gain is counted. One that runs out of steps may have up to 50 meV left. The size correction (after Kumagai and Oba) uses a static permittivity of 11.2. Of the structures in PBEsol, 20 began from random distortions, at charges of +1, 0 and −1. Where PBEsol left other forms near the best there, the lowest few were relaxed in r²SCAN too. Last, eight in PBEsol began from the best structure of a nearby charge. That stage found no clearly lower state that is counted.", "Only the nearest neighbours are listed, so longer bonds may be left out.", "Every value leaves out spin–orbit coupling, which in r²SCAN narrows the host's gap by 0.10 eV (5%).", "The host was relaxed with its symmetry kept. On a coarser k-mesh that both codes took, VASP's gap with the supercell's PAW files differs from our DFT code's in HSE06 by +0.001 eV (+0.0%), and in DD-RSH-CAM by +0.015 eV (+0.7%).", "DD-RSH-CAM's share of exact exchange comes from the electronic permittivity in r²SCAN, and wasn't made self-consistent. Fitted to the screening in the random-phase approximation on r²SCAN's bands, its inverse range is 1.19 Å⁻¹.", "The search can still miss a lower structure. In 91 settled defects of a random sample, twelve further random starting structures at each charge that they held lowered the least energy at some Fermi level by over 0.1 eV in 11, in r²SCAN's first supercell. The median of those falls was 0.4 eV (17% of the gap), and the largest 1.9 eV. Counting unstable charges too, 27 of 424 states fell by over 0.1 eV. This record's values include no such further random structures.", "To scale any error here, 0.1 eV is 4.6% of this crystal's gap in HSE06. The tests and other runs of ours that the methods' notes cite mostly used earlier builds of the programs."], "on r²SCAN": ["Aligned by the mean electrostatic potential, HSE06's valence-band top lies 0.21 eV below r²SCAN's, and its conduction-band bottom 0.07 eV above r²SCAN's, whose gap is 1.87 eV with the supercell's settings. Unless it is said below, a deep level stays put while those edges move, so its depth changes by that edge's shift.", "With r²SCAN, VASP also relaxed the states that are stable or nearly so in a larger supercell, of 96 atoms whose images lie 14.2 Å apart, and corrected them likewise. That changed their energies by +0.03 eV at +1, −0.01 eV at 0, +0.05 eV at 0 with the hole trapped and +0.05 eV at −1. The results include those changes, while the structures and the relaxation that follows a capture are the first cell's. Any other charge takes the change of the nearest one that was repeated without a trapped carrier. Counting from the valence-band top, the first cell alone gave (+1/0) unsettled at 0.05 eV; (0/−1) at 0.63 eV.", "At the level (0/−1) the hole is localised on a single As (one with 3 Al and 1 Sr neighbours). Its energy is taken from the orbital that it empties, in the distorted cell with that orbital filled, since r²SCAN would spread it out, and moves with the valence-band top from r²SCAN to HSE06.", "At a charge of −1, it has 4 As at 2.87 Å, where In had 4 As at 2.61 Å. At a charge of +1, with two unpaired electrons and 62% of the atoms' spin on three As and one Sr, it has 4 As at 2.89 to 2.98 Å, where In had 4 As at 2.61 Å, and lies 0.5 Å off the site. At a charge of 0 the defect has the localised hole. 47% of its orbital is on one As, with 11% on one Sr nearby. The As's 3 bonds to Al, of 2.42 Å, lengthen by 0.06 Å, and its bond to Sr, of 2.86 Å, hardly changes. The As moves 0.26 Å relative to those neighbours.", "These energies put the crystal 11 meV per atom above its competing phases of other formulas, which is within the functional's error, so it is taken as level with them, which narrows the chemical potentials' range or fixes them.", "The following capture's numbers are only for information, and aren't settled, since the carrier is loosely trapped, and in an earlier test in GaN such a one's emission came out 0.8 eV too low, or 23% of its gap. At a charge of 0 the defect can capture an electron from the conduction-band bottom, which frees 1.52 eV. The atoms then move, by 5.3 amu^½ Å in mass-weighted distance, and give 0.21 eV to phonons, so the emission peaks at 1.31 eV. Of that relaxation, 0.03 eV is the correction for the cell's size, mostly for the ions' polarisation beyond it. The motion and its forces are only those within the cell. By the forces that set off that motion, the phonons' mean energy is 27 meV, and so the Huang–Rhys factor is 7.8. That makes the band 0.18 eV wide at half its height in the cold, and 0.26 eV at 300 K. The two states' parabolas cross 2.0 eV up, which is the classical barrier to capture without light. Any error in HSE06's gap passes into these energies.", "The energy at a charge of +1 turns on whether one of its orbitals shifts with a band edge from r²SCAN to HSE06, so neither that nor its levels are settled. Whether a charge more positive than 0 is stable isn't known, since that turns on an energy that this method can't give.", "These numbers aren't settled, and are only for information. With the Fermi level at the valence-band top, the formation energy came out at 4.44 eV at a charge of +3, 3.31 eV at +2 and 2.78 eV at +1. Counted from the valence-band top, the runs put the level (+1/0) at 0.07 eV.", "In GaN, two holes that spread as far over their neighbours as this one still came out about 0.2 eV too deep, or 6% of its gap, in the larger supercell.", "The chemical potentials rest on energies at 0 K in r²SCAN, by our DFT code, of the elements, the host and any competing phases, each relaxed within its symmetry and searched for lower magnetic states in small cells. Those phases were picked from lists of known and predicted crystals by earlier calculations and learned potentials' estimates, so one may have been missed. Unmeasured cells that seem to be only the host with a little of the guest weren't counted.", "The potentials depend on a compound of which our lists have no measured structure. If it isn't really so stable, the defect would usually cost less."], "on HSE06": ["Our DFT code then relaxed the perfect cell and ten of the defect's structures in HSE06, on the same lattice. The perfect cell's atoms moved by up to 0.01 Å, which gained 0.00 eV, and the defect's structures were given the same moves beforehand. The valence-band top and the gap of 2.15 eV are HSE06's by our DFT code for the crystal's own cell, whose atoms were relaxed likewise, but on a k-mesh and with its symmetry kept. That hardly changed the gap.", "At each structure's end our DFT code searched for a lower electronic state, with the net spin free. The atoms were held in that search, so it can miss a state that is lower only once they have moved. At a charge of +3 it found a state 0.12 eV lower, with a net moment of 0.0 μB, which isn't counted, since a carrier is in a band or a wide orbital there, which gains too much by exchange with itself in so small a cell. At a charge of +2 the state that counts is that search's, with one unpaired electron, and lies 0.06 eV below the state with three unpaired electrons from which the search began, which is part of its gain on relaxing.", "At a charge of +2 the defect was also relaxed from the structure and spin that it has in DD-RSH-CAM, which gave no clearly lower state that it holds tightly. At a charge of +1 the defect was also relaxed from the structure and spin that it has in DD-RSH-CAM, which gave no clearly lower state that it holds tightly.", "With r²SCAN, VASP also relaxed the states that are stable or nearly so in a larger supercell, of 96 atoms whose images lie 14.2 Å apart, and corrected them likewise. That changed their energies by +0.03 eV at +1, +0.05 eV at 0 and +0.05 eV at −1. HSE06 wasn't run in that cell, and its energies at those charges are given the same changes. Any other charge takes the change of the nearest one that was repeated without a trapped carrier. Where its own hole is spread and not trapped, that state takes the change of the one without it.", "As the Fermi level rises through the gap, the defect's charge goes from +1 to 0, then −1. (+1/0) lies 0.12 eV above the valence-band top and 2.03 eV below the conduction-band bottom. (0/−1) lies 0.49 eV above the valence-band top and 1.66 eV below the conduction-band bottom.", "Counting from the valence-band top, the study from r²SCAN's energies, in the same gap, has (+1/0) unsettled at 0.07 eV; (0/−1) at 0.63 eV. That study's energy at a charge of 0 isn't plain r²SCAN's, whose self-interaction tends to spread a carrier. The trapped hole's energy is taken from its orbital, as calculated in the same structure without that carrier. Not all of that study's levels are settled.", "At a charge of −1, it has 4 As at 2.86 Å, where In had 4 As at 2.60 Å. At a charge of 0, with one unpaired electron and 48% of the atoms' spin on one As, it has 4 As at 2.89 Å, where In had 4 As at 2.60 Å, and lies 0.4 Å off the site. At a charge of +1, with two unpaired electrons and 49% of the atoms' spin on two As, it has 4 As at 2.90 to 2.94 Å, where In had 4 As at 2.60 Å, and lies 0.5 Å off the site.", "The defect's own relaxation in HSE06 gained 0.02 eV at +3, 0.08 eV at +2, 0.08 eV at +1, 0.01 eV at 0 and 0.01 eV at −1. With self-interaction taken out, the study in r²SCAN traps a hole 0.63 eV from the valence-band top, at a charge of 0. Methods can differ by half an eV or more on such a carrier, even on one structure.", "At a charge of 0 the defect can capture an electron from the conduction-band bottom, which frees 1.66 eV. The atoms then move, by 5.6 amu^½ Å in mass-weighted distance, and give 0.22 eV to phonons, so the emission peaks at 1.45 eV. By the forces that set off that motion, the phonons' mean energy is 27 meV. That makes the band 0.18 eV wide at half its height in the cold, and 0.26 eV at 300 K. The two states' parabolas cross 2.4 eV up, which is the classical barrier to capture without light. Any error in HSE06's gap passes into these energies. Stiff modes rule the phonons' mean energy, and far softer ones the atoms' motion, so that Huang–Rhys factor can't be trusted. This hybrid's light, as it's calculated here, wasn't checked against measurement.", "The search can miss holes that are trapped on separate anions, and the hybrid was given a further start for them only where its notes say so, on one choice of atoms. So a state with several holes may lie lower than any here, by some tenths of an eV or more, which would move or add levels on the valence band's side."], "on DD-RSH-CAM": ["Our DFT code then relaxed the perfect cell and ten of the defect's structures in DD-RSH-CAM, on the same lattice. The perfect cell's atoms hardly moved. The valence-band top and the gap of 2.26 eV are DD-RSH-CAM's by our DFT code for the crystal's own cell, whose atoms were relaxed likewise, but on a k-mesh and with its symmetry kept. That hardly changed the gap. DD-RSH-CAM's share of exact exchange falls from 100% at short range to 11% at long range, which is the inverse of the crystal's electronic permittivity, and is half way between at 0.4 Å.", "At each structure's end our DFT code searched for a lower electronic state, with the net spin free. The atoms were held in that search, so it can miss a state that is lower only once they have moved. At a charge of +3 it found a state 0.09 eV lower, with a net moment of 0.0 μB, which isn't counted, since a carrier is in a band or a wide orbital there, which gains too much by exchange with itself in so small a cell. At a charge of +1 the state that counts is that search's, with opposed moments and no net spin, and lies 0.14 eV below the state with no net spin from which the search began, which is part of its gain on relaxing.", "At a charge of +2 the defect was also relaxed from the structure and spin that it has in HSE06, which gave no clearly lower state that it holds tightly. At a charge of +1 the defect was also relaxed from the structure and spin that it has in HSE06, which gave no clearly lower state that it holds tightly.", "With r²SCAN, VASP also relaxed the states that are stable or nearly so in a larger supercell, of 96 atoms whose images lie 14.2 Å apart, and corrected them likewise. That changed their energies by +0.03 eV at +1, +0.05 eV at 0 and +0.05 eV at −1. DD-RSH-CAM wasn't run in that cell, and its energies at those charges are given the same changes. Any other charge takes the change of the nearest one that was repeated without a trapped carrier. Where its own hole is spread and not trapped, that state takes the change of the one without it.", "Counting from the valence-band top, the study from r²SCAN's energies, in HSE06's gap of 2.2 eV, has (+1/0) unsettled at 0.07 eV; (0/−1) at 0.63 eV. That puts (0/−1) 1.52 eV below HSE06's conduction-band bottom. That study's energy at a charge of 0 isn't plain r²SCAN's, whose self-interaction tends to spread a carrier. The trapped hole's energy is taken from its orbital, as calculated in the same structure without that carrier. Not all of that study's levels are settled.", "At a charge of −1, it has 4 As at 2.85 Å, where In had 4 As at 2.61 Å. At a charge of 0, with one unpaired electron and 47% of the atoms' spin on one As, it has 4 As at 2.88 Å, where In had 4 As at 2.61 Å, and lies 0.4 Å off the site. At a charge of +1, it has 4 As at 2.88 to 2.95 Å, where In had 4 As at 2.61 Å, and lies 0.7 Å off the site.", "The defect's own relaxation in DD-RSH-CAM gained 0.01 eV at +3, 0.03 eV at +2, 0.15 eV at +1, 0.01 eV at 0 and 0.00 eV at −1. With self-interaction taken out, the study in r²SCAN traps a hole 0.63 eV from the valence-band top, at a charge of 0. Methods can differ by half an eV or more on such a carrier, even on one structure.", "By the forces that set off that motion, the phonons' mean energy is 27 meV. That makes the band 0.17 eV wide at half its height in the cold, and 0.25 eV at 300 K. The two states' parabolas cross 2.7 eV up, which is the classical barrier to capture without light. Any error in DD-RSH-CAM's gap passes into these energies. Stiff modes rule the phonons' mean energy, and far softer ones the atoms' motion, so that Huang–Rhys factor can't be trusted. This hybrid's light, as it's calculated here, wasn't checked against measurement.", "The search can miss holes that are trapped on separate anions, and the hybrid was given a further start for them only where its notes say so, on one choice of atoms. So a state with several holes may lie lower than any here, by some tenths of an eV or more, which would move or add levels on the valence band's side.", "This Sr has no valence electron left to give once the defect's charge is −1, so at +1 the further holes are on the host's atoms."]}, "run_times": ["HSE06 single point, with a search for lower states, in our DFT code, 2 runs (48 atoms): 80 to 124 s each on 8 vCPUs (AMD EPYC, Intel Xeon).", "HSE06 relaxation, with a search for lower states, in our DFT code, 11 runs (48 atoms): 80 to 1,167 s each on 8 vCPUs (AMD EPYC, Intel Xeon).", "HSE06 band edges of the host in our DFT code, 2 runs (8 atoms): 7 to 12 s each on 16 vCPUs (AMD EPYC).", "HSE06 relaxation of the host's own cell in our DFT code (8 atoms): 13 s on 8 vCPUs (AMD EPYC).", "DD-RSH-CAM single point, with a search for lower states, in our DFT code, 2 runs (48 atoms): 88 to 121 s each on 8 vCPUs (AMD EPYC).", "DD-RSH-CAM relaxation, with a search for lower states, in our DFT code, 11 runs (48 atoms): 56 to 1,409 s each on 8 vCPUs (AMD EPYC, Intel Xeon).", "DD-RSH-CAM band edges of the host in our DFT code, 2 runs (8 atoms): 8 to 15 s each on 16 vCPUs (AMD EPYC).", "DD-RSH-CAM relaxation of the host's own cell in our DFT code (8 atoms): 19 s on 8 vCPUs (AMD EPYC).", "HSE06 single point of a reference in our DFT code, 2 runs (1 atoms): 14 to 15 s each on 8 vCPUs (AMD EPYC, Intel Xeon).", "r²SCAN single point, with a search for lower states, in our DFT code, 4 runs (48 atoms): 28 to 93 s each on 8 vCPUs (AMD EPYC, Intel Xeon).", "r²SCAN single point of a reference in our DFT code, 2 runs (1 atoms): 2 to 3 s each on 8 vCPUs (AMD EPYC)."]}